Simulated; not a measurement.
{"formula": "AgCuAl2Se4", "space_group": "I-42m", "property": "surface energy and band edges", "of": {"face": "(0 0 1)", "terminations": ["Ag (out of AgCu), with 2 Se at 1.56 Å beneath it as cut", "Cu (out of AgCu), with 2 Se at 1.55 Å beneath it as cut"]}, "method": {"name": "r²SCAN on a slab, with HSE06 for the band edges that are marked so", "program": "dft", "known_error": "In our tests on ten faces, ionisation energies were on average 0.4 eV off in HSE06 and 0.8 in r²SCAN, and up to 1.1 and 1.7 too low (MgO), and seven faces' affinities 0.3 and 0.4 eV off on average, and up to 0.9 and 1.2; the surface energy is untested."}, "notes": ["The cut shares one plane's atoms unevenly between the two sides, and a face that ends in a whole plane can have very different values.", "The cut breaks 6.4 Ag–Se (2.61 Å) and 6.4 Cu–Se (2.42 Å) bonds per nm², for the two new faces together.", "The slab's two sides differ, so its energy and stress are their means, and any pair of numbers is in the order of the terminations.", "The slab is bare and stoichiometric. A learned potential (PET-OMat) chose its cut and starting positions, from which r²SCAN relaxed it, with its middle held. A reconstruction may have been missed.", "The remaining notes are on the crystal's structure and ground state.", "r²SCAN puts Cu's and Ag's filled d levels too high, so such a compound's gap is typically 0.6 to 1.1 eV too narrow, and can close."], "caution": "Some of these results are doubtful; see the notes after them.", "values": {"mean_surface_energy_J_per_m2": 0.33, "ionisation_energy_eV": [4.56, 4.93], "electron_affinity_eV": [3.47, 3.83], "ionisation_energy_hse06_eV": [5.06, 5.44], "electron_affinity_hse06_eV": [3.31, 3.69], "mean_tensile_surface_stress_averaged_over_directions_N_per_m": -0.2, "outer_atoms_move_out_from_slab_middle_A": [{"Ag": -0.98}, {"Cu": -1.33}]}, "structure": {"cell": {"a": 5.595, "c": 11.775}, "sites": [["Ag", "2a", 0, 0, 0], ["Cu", "2b", 0, 0, 0.5], ["Al", "4d", 0, 0.5, 0.25], ["Se", "8i", 0.2346, 0.2346, 0.368]], "relaxed_in": "r²SCAN", "starting_structure": "a calculated one from the Alexandria database", "slab": {"atoms": 32, "thickness_A": 23.5, "surface_cell": {"a": 5.59, "b": 5.59, "gamma": 90.0}}}, "ground_state": {"method": "r²SCAN", "program": "dft", "energy_above_hull_meV_per_atom": 34, "magnetic_order": "none"}, "notes_on_the_results": {"notes": ["Relaxing moves Cu atoms by up to 1.3 Å, so the values are of a face that has rearranged, and may no longer end as it was cut."]}, "run_times": {"this_property": ["The learned potential PET-OMat, first guess at the structure, which DFT may not use (8 atoms): 8 s on 4 vCPUs (Intel Xeon).", "The learned potential PET-OMat, screening and relaxations of candidate slabs, 3 runs (at most 128 atoms): from 60 s (1 face) to 4.5 min (13 faces) on 16 vCPUs (Intel Xeon), summing to 6.8 min.", "r²SCAN single point, 11 runs: from 13 s (8 atoms, 80 k-points) to 2.5 min (8 atoms, 1,260 k-points) on 4 vCPUs (AMD EPYC), summing to 7.2 min.", "r²SCAN single point, 11 runs (cell with vacuum): from 23 s (64 atoms, 3 k-points) to 2.8 min (48 atoms, 60 k-points) on 16 vCPUs (AMD EPYC), summing to 11 min.", "r²SCAN relaxation in a fixed cell (24 atoms, 9 k-points, cell with vacuum, 4 steps): 49 s on 4 vCPUs (Intel Xeon Platinum 8488C).", "r²SCAN relaxation in a fixed cell, 2 runs (cell with vacuum): 27 s (48 atoms, 3 k-points, 5 steps) and 56 s (64 atoms, 4 k-points, 6 steps) on 16 vCPUs (AMD EPYC).", "r²SCAN relaxation in a fixed cell, 5 runs (cell with vacuum): from 19 s (32 atoms, 9 k-points, 5 steps) to 2.2 min (96 atoms, 4 k-points, 6 steps) on 16 vCPUs (AMD EPYC), summing to 5.8 min.", "r²SCAN single point with band energies, 4 runs (cell with vacuum): from 36 s (32 atoms, 16 k-points, bands at 24 k-points) to 4.6 min (96 atoms, 4 k-points, bands at 14 k-points) on 16 vCPUs (AMD EPYC), summing to 12 min.", "r²SCAN single point with band energies (8 atoms, 75 k-points, bands at 1 k-point): 8 s on 4 vCPUs (AMD EPYC).", "HSE06 single point, 5 runs: from 16 s (8 atoms, 75 k-points) to 7.7 min (64 atoms, 4 k-points, cell with vacuum) on 16 vCPUs, summing to 14 min.", "Together these used 14 vCPU-hours.", "These runs were for 5 cuts of its faces together."]}}